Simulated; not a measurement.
{"formula": "C6H9NO4", "space_group": "P2_12_12_1", "property": "Bader charges", "method": {"name": "r²SCAN+rVV10, with Bader's analysis of the density", "program": "our DFT code", "known_error": "In our tests on over 100 crystals, our DFT code's and VASP's mean charges of an element differed by 0.01 e in the median, and by about 0.3 e at most, in perchlorates, where our DFT code's match a calculation with all the electrons."}, "notes": ["Sites are numbered by element in the order of the structure's list, and are given only where an element's atoms differ by 0.05 e or more.", "A Bader charge is not an oxidation state: in a salt it's usually smaller, and in an alloy it also counts how the atoms share the space.", "Our own script averages the atoms' charges, and gives any maximum of the density on a bond between two like atoms of a non-metal or metalloid to those atoms.", "The remaining notes are on the crystal's structure and ground state.", "In a crystal of molecules, the gap in r²SCAN+rVV10 was typically 35 to 45% narrower than by G₀W₀ in our tests."], "values": {"mean_charges_e": {"C": 0.66, "H": 0.24, "O": -1.2, "N": -1.31}, "charges_of_unlike_sites_e": {"C1": 1.52, "C2": 0.57, "C3": 0.57, "C4": 0.48, "C5": 0.36, "C6": 0.44, "H1": 0.06, "H2": 0.07, "H3": 0.65, "H4": 0.05, "H5": 0.49, "H6": 0.06, "H7": 0.64, "H8": 0.06, "H9": 0.09, "O1": -1.21, "O2": -1.12, "O3": -1.21, "O4": -1.26}, "mean_basin_volumes_Å3": {"C": 6.3, "H": 4.9, "O": 15.7, "N": 14.0}}, "structure": {"cell": {"a": 5.898, "b": 10.435, "c": 10.351}, "sites": [["C", "4a", 0.0095, 0.0499, 0.1885], ["C", "4a", 0.0285, 0.4271, 0.3905], ["C", "4a", 0.0958, 0.4692, 0.5282], ["C", "4a", 0.1677, 0.4792, 0.9969], ["C", "4a", 0.1826, 0.3524, 0.9267], ["C", "4a", 0.2452, 0.3583, 0.3487], ["H", "4a", 0.0181, 0.3311, 0.883], ["H", "4a", 0.0553, 0.471, 0.0799], ["H", "4a", 0.1467, 0.0236, 0.855], ["H", "4a", 0.1073, 0.384, 0.5898], ["H", "4a", 0.1311, 0.7195, 0.265], ["H", "4a", 0.2222, 0.2751, 0.9944], ["H", "4a", 0.2014, 0.1137, 0.6079], ["H", "4a", 0.2232, 0.6405, 0.7446], ["H", "4a", 0.2369, 0.2594, 0.3828], ["O", "4a", 0.0453, 0.0636, 0.9186], ["O", "4a", 0.0739, 0.5744, 0.9123], ["O", "4a", 0.1529, 0.8419, 0.1203], ["O", "4a", 0.1718, 0.0611, 0.2636], ["N", "4a", 0.1448, 0.6428, 0.3258]], "relaxed_in": "r²SCAN+rVV10", "starting_structure": "a measured one from the Crystallography Open Database"}, "ground_state": {"method": "r²SCAN+rVV10", "program": "our DFT code", "energy_above_hull_meV_per_atom": 221, "magnetic_order": "none"}, "notes_on_the_results": {"notes": ["The remaining notes are on the crystal's structure and ground state.", "Its volume ends 6% smaller than in the measured structure from which it began. The calculation leaves out thermal and zero-point expansion."]}, "run_times": {"this_property": ["Our DFT code, r²SCAN+rVV10 single point with Bader charges (80 atoms, 60 k-points): 59 s on 16 vCPUs (Intel Xeon)."]}}